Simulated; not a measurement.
{"formula": "C14H14N4O6", "space_group": "P-1", "property": "band gap", "method": {"name": "HSE06, without phonons or spin–orbit coupling, but for the values that name the coupling", "program": "dft", "known_error": ""}, "notes": ["Coordinates of k are in the reciprocal axes of the conventional cell."], "values": {"band_gap_eV": 3.21, "gap_type": "indirect", "valence_top_at": "Γ", "conduction_bottom_at": "zone-boundary point k = (0.5, −0.5, 0.5)", "least_direct_gap_eV": 3.25, "least_direct_gap_at": "zone-boundary point k = (0.5, −0.5, 0)", "band_gap_with_spin_orbit_eV": 3.21}, "structure": {"cell": {"a": 3.599, "b": 7.382, "c": 12.347, "alpha": 97.88, "beta": 88.76, "gamma": 93.96}, "sites": [["C", "2i", 0.0182, 0.3283, 0.2745], ["C", "2i", 0.0136, 0.3281, 0.7858], ["C", "2i", 0.1232, 0.5296, 0.1441], ["C", "2i", 0.1221, 0.5346, 0.6518], ["C", "2i", 0.1405, 0.3603, 0.6824], ["C", "2i", 0.2852, 0.2094, 0.6019], ["C", "2i", 0.4587, 0.0576, 0.9536], ["H", "2i", 0.0428, 0.1901, 0.2917], ["H", "2i", 0.0137, 0.1956, 0.8134], ["H", "2i", 0.2388, 0.2619, 0.1154], ["H", "2i", 0.2324, 0.5459, 0.0637], ["H", "2i", 0.2175, 0.5638, 0.5719], ["H", "2i", 0.4154, 0.0583, 0.7249], ["H", "2i", 0.5011, 0.0402, 0.4108], ["O", "2i", 0.2955, 0.2259, 0.5032], ["O", "2i", 0.3459, 0.2141, 0.9834], ["O", "2i", 0.4892, 0.0151, 0.1431], ["N", "2i", 0.1337, 0.3636, 0.1753], ["N", "2i", 0.3935, 0.0636, 0.6425]], "relaxed_in": "r²SCAN+rVV10", "starting_structure": "a measured one, of the deuterated compound, from the Crystallography Open Database"}, "ground_state": {"method": "r²SCAN+rVV10", "program": "dft", "energy_above_hull_meV_per_atom": 181, "band_gap_eV": 2.07, "magnetic_order": "none"}, "notes_on_the_results": {"notes": ["Spin–orbit coupling doesn't change the gap in r²SCAN on this structure, and so is taken not to change HSE06's."]}, "run_times": {"this_property": ["HSE06 single point with band energies (38 atoms, 30 k-points, bands at 6 k-points): 44 s on 16 vCPUs (Intel Xeon).", "r²SCAN single point, 2 runs (38 atoms): 8 s (30 k-points) and 16 s (140 k-points) on 16 vCPUs (Intel Xeon).", "r²SCAN single point with band energies, 3 runs (38 atoms, 30 k-points): from 8 s (bands at 15 k-points) to 16 s (bands at 39 k-points) on 16 vCPUs (Intel Xeon), summing to 39 s.", "r²SCAN+SOC single point with band energies (38 atoms, 30 k-points, with a search for the band edges over many further k-points): 67 s on 16 vCPUs (Intel Xeon).", "Together these used 46 vCPU-minutes.", "Of these, the runs added for a study of the band edges with spin–orbit coupling (methods run: r²SCAN, r²SCAN+SOC) used 35 vCPU-minutes.", "A calculation may also rest on runs that weren't added for it."]}}